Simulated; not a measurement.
{"material": "P6₃/mmc Zr(10-11) on Fm-3m ThGe(100)", "family": "joints between two conductors", "design": {"substrate": "ThGe", "film": "Zr", "fit": 1}, "method": "One abrupt interface between two stoichiometric slabs in vacuum, at 0 K, with the film strained to the substrate. Indices are on the axes of each space group's standard setting. Each crystal was relaxed beforehand in r²SCAN+rVV10 in VASP. The learned potential PET-MAD ranked its faces and endings, and with D3 chose the arrangement, and but for magnetic metals and some other magnets set the film's thinning and inner displacements and each slab's far face, which DFT holds as they are. r²SCAN+rVV10 in our DFT code (PAW, 480 eV, dipole correction) relaxed up to 6 Å on each side of the interface, and the same atoms of each slab alone, for up to three pairs of endings. The values are those of the pair with the highest work of separation less the cost of its two cuts, which is the potential's less what the bare slabs gain in DFT.", "check_against_measurements": {"summary": "The works were compared with published values for 30 pairs. The 6 pairs of solid elements, whose values rest on estimated surface energies, were 0.27 J/m² off (root mean square), but the 24 of a metal on a carbide, nitride or boride, mostly measured as liquid drops and then raised by 28% (the median by which the solid metals' calculated surface energies exceed their liquids' measured surface tensions), were 1.3 J/m² too high on average, and their differences hardly beat predicting none (1.15 against 1.26 J/m²). The work functions of 41 faces, nearly all of elements, were 0.31 eV off, and 0.11 eV too low on average. Works between other compounds, and the distance, are unchecked. About a fifth of the library was added after this comparison: most of its magnets, ordered alloys and semimetals, every crystal of over 24 atoms, and those with Pr, Nd or a noble gas.", "properties": {"work of separation": {"bar": "missed, with an error in a change of 1.18 J/m², against a bar of 0.45 and 1.44 for predicting no change", "least_change_taken_as_resolved": "1.45 J/m²"}, "contact potential": {"bar": "missed, with an error in a change of 0.41 eV, against a bar of 0.30 and 0.82 for predicting no change", "least_change_taken_as_resolved": "0.45 eV"}}}, "warnings": ["Nothing tests whether the two crystals would react, or whether this interface could be grown. Other faces, endings or oxygen contents can give very different values."], "substrate": {"formula": "ThGe", "space_group": "Fm-3m", "lattice_lengths_A": [6.074, 6.074, 6.074], "face": "(100)", "cells_in_the_ending": 1, "outer_planes_before_relaxing": "ThGe, ThGe at 3.0 Å", "bare_work_function_eV": 3.87}, "film": {"formula": "Zr", "space_group": "P6_3/mmc", "lattice_lengths_A": [3.236, 3.236, 5.14], "face": "(10-11)", "cells_in_the_ending": 1, "outer_planes_before_relaxing": "Zr, Zr at 0.4 Å, Zr at 2.5 Å, Zr at 2.9 Å", "note": "The lattice lengths are the unstrained crystal's, and the bare levels the strained film's.", "bare_work_function_eV": 3.95}, "fit": "3 cells of Zr(10-11) on 3 of ThGe(100), with [2-1-1-3] along [001], in 55.3 Å² and 54 atoms; the film is strained by +1.5% and −4.0% in the plane and +1.3% along its normal", "values": {"work_of_separation_J_per_m2": 2.84, "shortest_distance_across_A": 2.75, "contact_potential_eV": 0.08}, "standard_errors": {}, "definitions": {"work_of_separation_J_per_m2": "The energy to part the interface into two relaxed slabs, with the film still strained.", "shortest_distance_across_A": "The shortest distance between an atom of the substrate and one of the film.", "contact_potential_eV": "The film's work function less the substrate's, on the bare faces that join."}, "search": ["the learned potential PET-MAD, with D3's dispersion, relaxed 32 placings, and has a work of separation of 2.97 J/m² for this one", "ThGe ends, before relaxing and in one cell of its face, in ThGe, ThGe at 3.0 Å", "Zr ends, before relaxing and in one cell of its face, in Zr, Zr at 0.4 Å, Zr at 2.5 Å, Zr at 2.9 Å"], "other_endings": [], "bonding": "shortest distance across 2.75 Å (Zr–Ge, the film's atom first); contacts within 1.17 times their covalent radii and 0.7 Å of both atoms' shortest: Zr–Ge 18.1 per nm² at 2.75–3.28 Å, Zr–Th 10.8 per nm² at 3.22–3.48 Å", "structure": {"cell_A": [[4.295, 4.295, 0.0], [-8.59, 4.295, 0.0], [0.0, 0.0, 35.84]], "symbols": "Th Ge Th Ge Th Ge Th Ge Th Ge Th Ge Th Ge Th Ge Th Ge Th Ge Th Ge Th Ge Zr Zr Zr Zr Zr Zr Zr Zr Zr Zr Zr Zr Zr Zr Zr Zr Zr Zr Zr Zr Zr Zr Zr Zr Zr Zr Zr Zr Zr Zr", "substrate_atoms": 24, "positions_from_the_learned_potential_A": [[-2.14, 6.44, 7.2], [-4.29, 4.29, 7.03], [-4.29, 4.3, 10.15], [-2.15, 6.45, 10.13], [-2.15, 6.44, 13.12], [-4.29, 4.29, 13.09], [-4.28, 4.29, 15.95], [-2.18, 6.44, 16.71], [-6.44, 6.44, 7.2], [-8.58, 4.29, 7.03], [0.0, 0.0, 10.15], [2.15, 2.15, 10.13], [-6.42, 6.45, 13.14], [0.01, 0.02, 13.14], [0.0, 0.09, 16.04], [-6.3, 6.41, 16.45], [-2.14, 2.15, 7.2], [0.01, 4.29, 7.03], [0.0, 4.3, 10.15], [-2.15, 2.15, 10.13], [-2.16, 2.15, 13.13], [-0.0, 4.29, 13.14], [-0.01, 4.23, 16.02], [-2.24, 2.19, 16.57], [-1.39, 2.94, 28.81], [1.28, 4.71, 28.43], [-1.05, 5.02, 26.53], [-2.75, 2.46, 26.03], [0.72, 4.36, 23.96], [-2.34, 4.5, 23.57], [-3.13, 2.13, 21.47], [-0.5, 3.72, 21.14], [-2.56, 4.27, 18.82], [-0.05, 6.05, 18.65], [-2.82, 5.81, 28.81], [-4.44, 3.28, 28.43], [-6.78, 3.59, 26.53], [-4.18, 5.33, 26.03], [-5.0, 2.93, 23.96], [-3.77, 7.37, 23.57], [-4.56, 4.93, 21.39], [-1.96, 6.55, 21.11], [-4.23, 6.9, 18.84], [-6.03, 4.35, 18.62], [0.04, 0.08, 28.81], [-5.88, 6.14, 28.43], [0.38, 2.16, 26.53], [2.98, 3.9, 26.03], [-6.44, 5.8, 23.96], [-0.91, 1.64, 23.57], [2.62, 3.54, 21.5], [-7.61, 5.14, 21.11], [-1.22, 1.31, 19.02], [1.25, 3.08, 18.78]], "relaxed_positions_A": [[-2.14, 6.44, 7.2], [-4.29, 4.29, 7.03], [-4.29, 4.3, 10.15], [-2.15, 6.45, 10.13], [-2.15, 6.44, 13.15], [-4.29, 4.29, 13.07], [-4.29, 4.3, 15.95], [-2.18, 6.45, 16.72], [-6.44, 6.44, 7.2], [-8.58, 4.29, 7.03], [0.0, 0.0, 10.15], [2.15, 2.15, 10.13], [-6.45, 6.46, 13.18], [0.02, -0.0, 13.14], [-0.01, 0.09, 16.06], [-6.32, 6.41, 16.4], [-2.14, 2.15, 7.2], [0.01, 4.29, 7.03], [0.0, 4.3, 10.15], [-2.15, 2.15, 10.13], [-2.14, 2.14, 13.18], [-0.01, 4.32, 13.14], [-0.02, 4.19, 16.04], [-2.26, 2.19, 16.56], [-1.38, 2.95, 28.85], [1.29, 4.72, 28.47], [-1.05, 5.03, 26.57], [-2.74, 2.47, 26.06], [0.73, 4.37, 24.0], [-2.33, 4.51, 23.61], [-3.13, 2.13, 21.51], [-0.49, 3.73, 21.14], [-2.58, 4.23, 18.9], [-0.07, 6.07, 18.66], [-2.82, 5.82, 28.85], [-4.44, 3.29, 28.47], [-6.77, 3.6, 26.57], [-4.17, 5.34, 26.06], [-5.0, 2.94, 24.0], [-3.76, 7.38, 23.61], [-4.56, 4.94, 21.47], [-1.98, 6.56, 21.14], [-4.21, 6.87, 18.88], [-6.01, 4.34, 18.68], [0.05, 0.09, 28.85], [-5.87, 6.15, 28.47], [0.38, 2.17, 26.57], [2.99, 3.91, 26.06], [-6.43, 5.81, 24.0], [-0.9, 1.65, 23.61], [2.65, 3.54, 21.54], [-7.63, 5.18, 21.16], [-1.26, 1.32, 19.06], [1.3, 3.03, 18.81]], "largest_force_eV_per_A": 0.026}, "run_times": ["structure search with the learned potential PET-MAD and D3 (54 atoms): 55 s on 16 vCPUs (Intel Xeon).", "r²SCAN+rVV10 relaxation of a slab in our DFT code, 3 runs (24 to 54 atoms): 32 to 122 s each on 16 vCPUs (AMD EPYC, Intel Xeon).", "r²SCAN+rVV10 single point of a slab in our DFT code, 3 runs (24 to 54 atoms): 20 to 94 s each on 16 vCPUs (AMD EPYC)."]}